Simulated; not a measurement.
{"formula": "Na4H3Cl", "space_group": "R-3m", "property": "relaxed structure and formation energy", "method": {"name": "r²SCAN", "program": "dft", "known_error": "On compounds other than oxides and halides in our tests, it missed measured formation enthalpies by 0.06 eV per atom and volumes by 1.6% on average. Its competing phases and elements may have used any of our builds. Put on one zero, their energies agreed within 0.13 meV per atom in nine of ten, but about one magnetic run in fifty ended in another state."}, "notes": ["A learned potential took the relaxation's first steps, and DFT finished it. No distortion of lower symmetry was looked for, except any that an order of spins or orbitals brings, so the crystal may be unstable against one.", "The hull is built from a list of measured and predicted phases of these elements, in the same method. Most of those were relaxed by a learned potential and then loosely by DFT, which in a few left the potential's cell as it was.", "The formation energy leaves out zero-point energy, which matters with so much hydrogen.", "A label such as Na1 counts that element's sites, in the structure's order.", "The formation energy is relative to bcc Na, H₂ molecules and Cl₂ molecules.", "The gap in r²SCAN is typically 20 to 30% too narrow, by our tests."], "structure": {"cell": {"a": 3.584, "c": 35.021}, "sites": [["Na", "6c", 0, 0, 0.1168], ["Na", "6c", 0, 0, 0.3721], ["H", "3a", 0, 0, 0], ["H", "6c", 0, 0, 0.2557], ["Cl", "3b", 0, 0, 0.5]], "relaxed_in": "r²SCAN", "before_relaxation": {"source": "a calculated one from the Alexandria database", "space_group": "R-3m", "cell": {"a": 3.598, "c": 35.154}, "sites": [["Na", "6c", 0, 0, 0.1163], ["Na", "6c", 0, 0, 0.3719], ["H", "3a", 0, 0, 0], ["H", "6c", 0, 0, 0.2561], ["Cl", "3b", 0, 0, 0.5]]}}, "values": {"formation_energy_eV_per_atom": -0.707, "energy_above_hull_meV_per_atom": 33, "cohesive_energy_eV_per_atom": 2.28, "band_gap_eV": 4.47, "gap_is_direct": false, "least_direct_gap_eV": 4.56, "density_g_per_cm3": 1.67, "volume_Å3_per_atom": 16.23, "magnetic_order": "none", "dimensions_of_bonding": 3, "is_polar": false, "nearest_neighbours_Å": {"Na–H": 2.48, "Na–Cl": 2.71}, "neighbours": {"Na1": "3 H at 2.48 Å and 3 Cl at 2.71 Å [NaH₃Cl₃ octahedron, uneven bonds, angles 83 to 92°]", "Na2": "6 H at 2.48 Å [NaH₆ octahedron]", "H1": "6 Na at 2.48 Å", "H2": "6 Na at 2.48 Å", "Cl": "6 Na at 2.71 Å"}, "shortest_distances_of_other_pairs_Å": {"Na–Na": 3.41}, "lowest_mixture_of_other_formulas": [{"formula": "NaH", "space_group": "Fm-3m", "share_of_atoms": 0.75, "formation_energy_eV_per_atom": -0.288, "structure_is_from": "the Materials Project"}, {"formula": "NaCl", "space_group": "Fm-3m", "share_of_atoms": 0.25, "formation_energy_eV_per_atom": -2.098, "structure_is_from": "the Materials Project"}], "energy_above_that_mixture_meV_per_atom": 33}, "notes_on_the_results": {"notes": ["Through its 3 H and 3 Cl, Na1 shares edges with 12 Na, and corners with 6 Na (Na–H/Cl–Na 180°). Through its 6 H, Na2 shares edges with 12 Na, and corners with 6 Na (Na–H–Na 180°).", "Another structure of this formula, one from Alexandria in space group P2/c, lies 2 meV per atom above the crystal, which counts as a tie, and has nearly the same volume.", "No moments survive from a start with parallel spins.", "The band gap is indirect, from a point near k = (0.24, 0.28, 0.74) to the zone-boundary point k = (0.5, 0, 0.5). The least direct gap lies at the zone-boundary point k = (0.5, 0, 0.5). Here k is in the reciprocal axes of the conventional cell."]}, "run_times": {"relaxation_and_ground_state": ["The learned potential PET-MAD, first guess at the structure, which DFT may not use (8 atoms): 8 s on 4 vCPUs (AMD EPYC).", "r²SCAN single point (8 atoms, 100 k-points, spin-polarised): 9 s on 4 vCPUs (Intel Xeon).", "r²SCAN relaxation (8 atoms, 100 k-points, 6 steps): 5 s on 4 vCPUs (AMD EPYC).", "r²SCAN relaxation (8 atoms, 432 k-points, 2 steps): 5 s on 16 vCPUs (Intel Xeon).", "r²SCAN single point with band energies, 3 runs (8 atoms, 100 k-points): from 4 s (bands at 26 k-points) to 7 s (bands at 61 k-points) on 4 vCPUs, summing to 16 s.", "Together these used 3.9 vCPU-minutes."]}}